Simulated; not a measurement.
{"material": "amorphous Mg₀.₆Hf₀.₄O₁.₄ on SiGe", "family": "amorphous insulators on silicon, germanium and other cubic channels", "design": {"channel": "SiGe", "host": "Mg", "guest": "Hf", "share": 0.4, "nitrogen": 0}, "what": "one periodic stack of amorphous Mg₀.₆Hf₀.₄O₁.₄ and SiGe(001), with two interfaces", "formula": "Hf22Mg33Ge44O93Si44", "method": "A stack is periodic, with two abrupt interfaces on SiGe(001), and has no native oxide, interlayer, hydrogen or fixed charge. The insulator has just enough extra anions to take the electrons of the faces' cut bonds. The channel is an unstrained, ordered cell of eight atoms, and not a random alloy. The insulator was melted and quenched between the faces by the learned potential PET-MAD, with every mass set to 25 u, under restraints that keep the channel whole, its back bonds free of anions, the anions apart and the film unpolarised. Then r²SCAN relaxed it for up to about eight steps at one k-point, with the channel's inner planes held, and lined up the two sides by the potentials at their atoms. The insulator's edges are medians over 6 cells of the glass alone, which PET-MAD quenched and r²SCAN relaxed. They are from PBE0 with 1/ε∞ of exact exchange, in one snapshot of PET-MAD's zero-point and 300 K vibrations. The channel's edges are HSE06's at r²SCAN's lattice, with the valence edge raised as spin–orbit coupling raises r²SCAN's. The code is our DFT code, but for the channel's lattice and spin–orbit shift and the glass's ε∞, which are VASP's.", "check_against_measurements": {"summary": "This method failed its check, against internal photoemission from one group on 12 channels and photoemission from seven groups on silicon. Between channels, a change in the insulator's conduction edge over the channel's valence edge was 0.68 eV off (root mean square), where 0.5 was allowed and predicting no change gives 0.70. A change of insulator was 0.69 eV off for electrons, against 0.64, and 0.87 for holes, against 0.92. Without silica, both were about twice as far off as predicting no change. Against internal photoemission, the conduction edges of insulators other than silica lay 0.5 eV too low on silicon, on average, and 0.5 eV too high on germanium. Barriers for holes were 0.7 eV too high on average, and Al₂O₃'s and HfO₂'s on silicon 0.9 to 2.3 eV too high. Nine of the alloy channels weren't compared, SiGe among them. The channel's gap, which the barrier for electrons subtracts, is unchecked, as are the density, the permittivity and the bonds.", "properties": {}}, "caveats": ["The potential feels no long-range field, and it sets where the ions near the interface end up, and so the interface's dipole. Melting eight pairs again in r²SCAN moved their mean barriers by up to 0.7 eV, and the standard errors leave that out.", "A stack has a gap if r²SCAN gives it over 0.3 eV at its one k-point. The others are averaged in, and the mean is unsound if they are the majority.", "By our own rule, a cell is partly crystallised if its cations' strongest Bragg peak is over half a perfect crystal's. Glassy ones have 0.15 to 0.4 of it, and some lie between.", "The hybrid's gaps of these glasses can miss those of real films by about 2 eV either way. Silica's is 9.9 eV against a measured 8.9 (Afanas'ev and Stesmans, 2000)."], "this_stack": {"electron_barrier_ev": 2.508, "hole_barrier_ev": 2.826, "r2scan_gap_at_one_k_point_ev": 0.325}, "mean_of_all_stacks": {"electron_barrier_ev": 1.997, "hole_barrier_ev": 3.338, "percent_with_a_gap": 100.0}, "partly_crystallised": false, "strongest_bragg_peak_of_the_cations": 0.235, "mean_atom_of_the_channel_faces": {"bonds_to_insulator_anions": 1.938, "bonds_to_insulator_cations": 0.188, "bonds_along_the_face": 0.0, "share_with_under_four_bonds": 0.125}, "largest_force_left_ev_angstrom": 0.084, "quench_ps": 14.1, "structure_from_learned_potential": {"lattice_angstrom": [[11.106, 0.0, 0.0], [0.0, 11.106, 0.0], [0.0, 0.0, 31.568]], "sites_fractional": [["Si", 0.9867, 0.9549, 0.447], ["Ge", 0.265, 0.2708, 0.4365], ["Si", 0.015, 0.5224, 0.4457], ["Ge", 0.2455, 0.7173, 0.4434], ["Si", 0.5118, 0.0269, 0.441], ["Ge", 0.7316, 0.2285, 0.4348], ["Si", 0.4749, 0.4796, 0.4399], ["Ge", 0.7504, 0.755, 0.4515], ["Si", 0.114, 0.3824, 0.3973], ["Ge", 0.3835, 0.1322, 0.3932], ["Si", 0.1262, 0.8653, 0.399], ["Ge", 0.3806, 0.6181, 0.3931], ["Si", 0.6177, 0.3771, 0.3953], ["Ge", 0.8885, 0.1096, 0.3994], ["Si", 0.6234, 0.8766, 0.4002], ["Ge", 0.8761, 0.6329, 0.4002], ["Si", 0.0025, 0.247, 0.3541], ["Ge", 0.2473, 0.0, 0.3542], ["Si", 0.003, 0.7479, 0.353], ["Ge", 0.2423, 0.4986, 0.3514], ["Si", 0.5051, 0.2529, 0.3497], ["Ge", 0.7475, 0.9982, 0.3536], ["Si", 0.5057, 0.753, 0.3536], ["Ge", 0.7506, 0.5048, 0.3543], ["Si", 0.1223, 0.125, 0.3078], ["Ge", 0.3778, 0.375, 0.3078], ["Si", 0.1223, 0.625, 0.3078], ["Ge", 0.3778, 0.875, 0.3078], ["Si", 0.6223, 0.125, 0.3078], ["Ge", 0.8778, 0.375, 0.3078], ["Si", 0.6223, 0.625, 0.3078], ["Ge", 0.8778, 0.875, 0.3078], ["Si", 0.0027, 0.0, 0.2639], ["Ge", 0.2472, 0.25, 0.2639], ["Si", 0.0027, 0.5, 0.2639], ["Ge", 0.2472, 0.75, 0.2639], ["Si", 0.5027, 0.0, 0.2639], ["Ge", 0.7472, 0.25, 0.2639], ["Si", 0.5027, 0.5, 0.2639], ["Ge", 0.7472, 0.75, 0.2639], ["Si", 0.1223, 0.375, 0.2199], ["Ge", 0.3778, 0.125, 0.2199], ["Si", 0.1223, 0.875, 0.2199], ["Ge", 0.3778, 0.625, 0.2199], ["Si", 0.6223, 0.375, 0.2199], ["Ge", 0.8778, 0.125, 0.2199], ["Si", 0.6223, 0.875, 0.2199], ["Ge", 0.8778, 0.625, 0.2199], ["Si", 0.0027, 0.25, 0.1759], ["Ge", 0.2472, 0.0, 0.1759], ["Si", 0.0027, 0.75, 0.1759], ["Ge", 0.2472, 0.5, 0.1759], ["Si", 0.5027, 0.25, 0.1759], ["Ge", 0.7472, 0.0, 0.1759], ["Si", 0.5027, 0.75, 0.1759], ["Ge", 0.7472, 0.5, 0.1759], ["Si", 0.1223, 0.125, 0.1319], ["Ge", 0.3778, 0.375, 0.1319], ["Si", 0.1223, 0.625, 0.1319], ["Ge", 0.3778, 0.875, 0.1319], ["Si", 0.6223, 0.125, 0.1319], ["Ge", 0.8778, 0.375, 0.1319], ["Si", 0.6223, 0.625, 0.1319], ["Ge", 0.8778, 0.875, 0.1319], ["Si", 0.9998, 0.0044, 0.0879], ["Ge", 0.25, 0.2504, 0.0866], ["Si", 0.0037, 0.4997, 0.0866], ["Ge", 0.2513, 0.7476, 0.0859], ["Si", 0.5032, 0.9982, 0.0911], ["Ge", 0.7505, 0.2551, 0.0861], ["Si", 0.5013, 0.5015, 0.0869], ["Ge", 0.7553, 0.7428, 0.087], ["Si", 0.1149, 0.3678, 0.0428], ["Ge", 0.3923, 0.1233, 0.0461], ["Si", 0.1163, 0.8753, 0.0456], ["Ge", 0.3855, 0.6248, 0.0388], ["Si", 0.6271, 0.3859, 0.0427], ["Ge", 0.8949, 0.1418, 0.0409], ["Si", 0.6196, 0.8715, 0.0499], ["Ge", 0.8768, 0.6145, 0.038], ["Si", 0.0383, 0.2014, 0.9812], ["Ge", 0.2424, 0.0114, 0.0054], ["Si", 0.0278, 0.7303, 0.9985], ["Ge", 0.2322, 0.5085, 0.9979], ["Si", 0.5288, 0.2338, 0.002], ["Ge", 0.7345, 0.0156, 0.0106], ["Si", 0.5263, 0.7492, 0.9976], ["Ge", 0.732, 0.5132, 0.9871], ["O", 0.8058, 0.7994, 0.5766], ["O", 0.519, 0.0912, 0.6615], ["O", 0.2115, 0.4307, 0.6244], ["O", 0.6961, 0.757, 0.8182], ["O", 0.2332, 0.2235, 0.8956], ["O", 0.9442, 0.9065, 0.6724], ["O", 0.2041, 0.7777, 0.7908], ["Mg", 0.6541, 0.7249, 0.5979], ["O", 0.9962, 0.2032, 0.6383], ["O", 0.503, 0.0616, 0.7747], ["Mg", 0.5982, 0.803, 0.7681], ["O", 0.9978, 0.3137, 0.8632], ["O", 0.8152, 0.4431, 0.7265], ["O", 0.2297, 0.2384, 0.7907], ["Hf", 0.8918, 0.9254, 0.7328], ["Hf", 0.6752, 0.1154, 0.758], ["Hf", 0.4358, 0.8582, 0.8836], ["O", 0.5844, 0.1913, 0.8968], ["Mg", 0.8688, 0.7054, 0.7993], ["Mg", 0.1564, 0.0714, 0.9177], ["Mg", 0.8951, 0.2721, 0.7162], ["O", 0.6893, 0.9303, 0.7337], ["O", 1.0, 0.0919, 0.9502], ["O", 0.8112, 0.0193, 0.5342], ["Mg", 0.9226, 0.9473, 0.9262], ["Hf", 0.726, 0.4012, 0.7823], ["O", 0.0743, 0.2578, 0.726], ["Mg", 0.1924, 0.6942, 0.5486], ["Mg", 0.4503, 0.9708, 0.542], ["Hf", 0.135, 0.3844, 0.9025], ["O", 0.4317, 0.5533, 0.6654], ["O", 0.2917, 0.0295, 0.7316], ["O", 0.1486, 0.7095, 0.6939], ["O", 0.4359, 0.2474, 0.8304], ["O", 0.177, 0.1596, 0.9926], ["O", 0.88, 0.8953, 0.8001], ["O", 0.5202, 0.4744, 0.8808], ["O", 0.2777, 0.4856, 0.8562], ["Hf", 0.757, 0.9158, 0.8482], ["Mg", 0.1871, 0.0374, 0.5962], ["O", 0.9958, 0.423, 0.6631], ["O", 0.3887, 0.0373, 0.8795], ["Mg", 0.2796, 0.1475, 0.841], ["O", 0.7356, 0.0442, 0.6264], ["O", 0.2823, 0.9832, 0.5517], ["O", 0.0274, 0.9539, 0.5946], ["O", 0.3454, 0.6006, 0.5633], ["Mg", 0.1704, 0.8154, 0.9253], ["O", 0.6674, 0.6697, 0.7259], ["O", 0.8311, 0.2493, 0.7779], ["Hf", 0.6181, 0.1909, 0.6151], ["O", 0.456, 0.8468, 0.8198], ["O", 0.5769, 0.504, 0.8027], ["Mg", 0.0973, 0.6896, 0.7519], ["O", 0.1434, 0.6444, 0.987], ["O", 0.2634, 0.4773, 0.9432], ["Mg", 0.5386, 0.0997, 0.8442], ["O", 0.7531, 0.3423, 0.8481], ["O", 0.6315, 0.1311, 0.9855], ["O", 0.5231, 0.5641, 0.4777], ["O", 0.4484, 0.7907, 0.7316], ["O", 0.7871, 0.5721, 0.8928], ["O", 0.3316, 0.2542, 0.7014], ["Mg", 0.3755, 0.575, 0.9042], ["O", 0.2115, 0.1925, 0.4787], ["O", 0.581, 0.8143, 0.6457], ["O", 0.9125, 0.7196, 0.7378], ["O", 0.4233, 0.9877, 0.4788], ["O", 0.8505, 0.4813, 0.5803], ["Mg", 0.9181, 0.6533, 0.5852], ["O", 0.7102, 0.0803, 0.8179], ["Mg", 0.8968, 0.3407, 0.6209], ["Hf", 0.4246, 0.421, 0.8257], ["Hf", 0.5296, 0.6906, 0.6861], ["O", 0.1295, 0.61, 0.4565], ["O", 0.7352, 0.3132, 0.6457], ["Hf", 0.6712, 0.45, 0.6036], ["O", 0.8137, 0.5429, 0.8101], ["O", 0.7172, 0.2922, 0.5657], ["O", 0.6092, 0.9422, 0.8855], ["Hf", 0.8196, 0.6014, 0.6969], ["Mg", 0.1514, 0.6196, 0.8397], ["O", 0.0457, 0.5396, 0.887], ["Mg", 0.4121, 0.1925, 0.9139], ["Mg", 0.3781, 0.4796, 0.6083], ["O", 0.2965, 0.7367, 0.8925], ["O", 0.7753, 0.2776, 0.4843], ["O", 0.9517, 0.4681, 0.4858], ["O", 0.059, 0.9781, 0.4913], ["Mg", 0.2372, 0.0313, 0.4967], ["O", 0.2489, 0.9539, 0.9532], ["O", 0.6397, 0.6637, 0.9798], ["O", 0.0142, 0.0929, 0.8161], ["O", 0.1008, 0.5348, 0.7853], ["Mg", 0.4076, 0.2147, 0.7627], ["Mg", 0.3758, 0.4283, 0.7031], ["Hf", 0.0703, 0.9084, 0.8213], ["O", 0.4555, 0.2865, 0.9631], ["O", 0.2367, 0.9419, 0.6488], ["Mg", 0.6394, 0.3512, 0.8968], ["Hf", 0.1423, 0.2942, 0.6637], ["Hf", 0.9412, 0.8944, 0.5416], ["O", 0.2327, 0.9991, 0.8124], ["O", 0.5146, 0.3527, 0.6102], ["Hf", 0.882, 0.1894, 0.8394], ["O", 0.0189, 0.732, 0.5397], ["O", 0.0021, 0.7842, 0.9506], ["Hf", 0.3421, 0.0842, 0.6749], ["Hf", 0.0984, 0.8312, 0.65], ["O", 0.9426, 0.6494, 0.6501], ["O", 0.6932, 0.5913, 0.647], ["O", 0.0106, 0.7345, 0.8381], ["O", 0.0583, 0.9465, 0.7514], ["Mg", 0.6811, 0.0728, 0.9237], ["Mg", 0.9102, 0.0495, 0.6365], ["Mg", 0.6698, 0.7977, 0.9309], ["O", 0.3581, 0.4261, 0.7655], ["O", 0.7622, 0.9458, 0.9608], ["O", 0.044, 0.325, 0.9533], ["O", 0.8793, 0.8652, 0.4631], ["Mg", 0.135, 0.1065, 0.764], ["O", 0.8338, 0.0624, 0.8841], ["O", 0.1416, 0.6936, 0.6102], ["O", 0.3767, 0.3811, 0.4552], ["O", 0.5505, 0.7083, 0.889], ["O", 0.5948, 0.5803, 0.5669], ["O", 0.4938, 0.8311, 0.9568], ["O", 0.0847, 0.9335, 0.8859], ["O", 0.8213, 0.8178, 0.8951], ["Hf", 0.6539, 0.6025, 0.8533], ["O", 0.6203, 0.1178, 0.4587], ["Hf", 0.1134, 0.5616, 0.6558], ["Mg", 0.6432, 0.9613, 0.6718], ["Hf", 0.3375, 0.8943, 0.7744], ["Mg", 0.8947, 0.461, 0.8602], ["Mg", 0.936, 0.6834, 0.8968], ["Mg", 0.702, 0.1566, 0.5226], ["Mg", 0.6946, 0.9482, 0.5725], ["Hf", 0.4724, 0.6664, 0.5281], ["O", 0.8316, 0.0978, 0.7164], ["O", 0.3069, 0.7372, 0.4952], ["O", 0.1976, 0.4587, 0.7037], ["O", 0.5472, 0.8203, 0.5516], ["O", 0.5977, 0.281, 0.755], ["O", 0.5748, 0.086, 0.5631], ["Hf", 0.173, 0.3884, 0.762], ["O", 0.2412, 0.1705, 0.6314], ["Mg", 0.8367, 0.3964, 0.5234]]}, "structure_after_r2scan": {"lattice_angstrom": [[11.106, 0.0, 0.0], [0.0, 11.106, 0.0], [0.0, 0.0, 31.568]], "sites_fractional": [["Si", 0.9842, 0.9554, 0.4459], ["Ge", 0.2655, 0.2692, 0.4378], ["Si", 0.0136, 0.5175, 0.4454], ["Ge", 0.2399, 0.7167, 0.4428], ["Si", 0.5101, 0.0218, 0.4407], ["Ge", 0.7259, 0.2274, 0.4353], ["Si", 0.4732, 0.4781, 0.4397], ["Ge", 0.7494, 0.7534, 0.4543], ["Si", 0.1151, 0.3785, 0.396], ["Ge", 0.381, 0.1283, 0.392], ["Si", 0.1235, 0.8642, 0.3989], ["Ge", 0.3788, 0.6186, 0.3936], ["Si", 0.6161, 0.3753, 0.3957], ["Ge", 0.8847, 0.1113, 0.4006], ["Si", 0.6246, 0.8706, 0.3988], ["Ge", 0.8705, 0.6318, 0.3988], ["Si", 0.9997, 0.245, 0.354], ["Ge", 0.2445, 0.9968, 0.3536], ["Si", 0.0013, 0.7451, 0.3532], ["Ge", 0.2424, 0.4981, 0.3517], ["Si", 0.5037, 0.2521, 0.3501], ["Ge", 0.7464, 0.9972, 0.354], ["Si", 0.5036, 0.7516, 0.3531], ["Ge", 0.7484, 0.5012, 0.3537], ["Si", 0.1223, 0.125, 0.3078], ["Ge", 0.3778, 0.375, 0.3078], ["Si", 0.1223, 0.625, 0.3078], ["Ge", 0.3778, 0.875, 0.3078], ["Si", 0.6223, 0.125, 0.3078], ["Ge", 0.8778, 0.375, 0.3078], ["Si", 0.6223, 0.625, 0.3078], ["Ge", 0.8778, 0.875, 0.3078], ["Si", 0.0027, 0.0, 0.2639], ["Ge", 0.2472, 0.25, 0.2639], ["Si", 0.0027, 0.5, 0.2639], ["Ge", 0.2472, 0.75, 0.2639], ["Si", 0.5027, 0.0, 0.2639], ["Ge", 0.7472, 0.25, 0.2639], ["Si", 0.5027, 0.5, 0.2639], ["Ge", 0.7472, 0.75, 0.2639], ["Si", 0.1223, 0.375, 0.2199], ["Ge", 0.3778, 0.125, 0.2199], ["Si", 0.1223, 0.875, 0.2199], ["Ge", 0.3778, 0.625, 0.2199], ["Si", 0.6223, 0.375, 0.2199], ["Ge", 0.8778, 0.125, 0.2199], ["Si", 0.6223, 0.875, 0.2199], ["Ge", 0.8778, 0.625, 0.2199], ["Si", 0.0027, 0.25, 0.1759], ["Ge", 0.2472, 0.0, 0.1759], ["Si", 0.0027, 0.75, 0.1759], ["Ge", 0.2472, 0.5, 0.1759], ["Si", 0.5027, 0.25, 0.1759], ["Ge", 0.7472, 0.0, 0.1759], ["Si", 0.5027, 0.75, 0.1759], ["Ge", 0.7472, 0.5, 0.1759], ["Si", 0.1223, 0.125, 0.1319], ["Ge", 0.3778, 0.375, 0.1319], ["Si", 0.1223, 0.625, 0.1319], ["Ge", 0.3778, 0.875, 0.1319], ["Si", 0.6223, 0.125, 0.1319], ["Ge", 0.8778, 0.375, 0.1319], ["Si", 0.6223, 0.625, 0.1319], ["Ge", 0.8778, 0.875, 0.1319], ["Si", 0.9969, 0.0064, 0.0875], ["Ge", 0.2541, 0.2425, 0.0875], ["Si", 0.9965, 0.5026, 0.0858], ["Ge", 0.2474, 0.7498, 0.0863], ["Si", 0.5015, 0.999, 0.0911], ["Ge", 0.7459, 0.2582, 0.086], ["Si", 0.5, 0.5015, 0.0869], ["Ge", 0.7543, 0.7444, 0.0875], ["Si", 0.1411, 0.3877, 0.0486], ["Ge", 0.3901, 0.1192, 0.044], ["Si", 0.1117, 0.8748, 0.0454], ["Ge", 0.3846, 0.6299, 0.0397], ["Si", 0.6229, 0.3873, 0.0417], ["Ge", 0.8862, 0.1425, 0.0406], ["Si", 0.6199, 0.8738, 0.0503], ["Ge", 0.8695, 0.6172, 0.037], ["Si", 0.0218, 0.1952, 0.9805], ["Ge", 0.2301, 0.0145, 0.0054], ["Si", 0.0205, 0.7321, 0.9987], ["Ge", 0.2346, 0.5174, 0.9963], ["Si", 0.5223, 0.236, 0.0013], ["Ge", 0.7274, 0.0184, 0.0091], ["Si", 0.5255, 0.7533, 0.9988], ["Ge", 0.7261, 0.5151, 0.9857], ["O", 0.796, 0.7914, 0.5746], ["O", 0.5077, 0.0842, 0.6601], ["O", 0.1989, 0.4205, 0.6205], ["O", 0.6794, 0.7566, 0.8168], ["O", 0.2179, 0.2247, 0.8941], ["O", 0.9346, 0.9007, 0.6706], ["O", 0.1855, 0.7721, 0.7871], ["Mg", 0.644, 0.7165, 0.5965], ["O", 0.9871, 0.1872, 0.6312], ["O", 0.4881, 0.0622, 0.7735], ["Mg", 0.5816, 0.7989, 0.7656], ["O", 0.9805, 0.3094, 0.8663], ["O", 0.8042, 0.4435, 0.7252], ["O", 0.2142, 0.234, 0.7876], ["Hf", 0.8775, 0.9237, 0.7304], ["Hf", 0.66, 0.1129, 0.7558], ["Hf", 0.4231, 0.8583, 0.8785], ["O", 0.5674, 0.1887, 0.8956], ["Mg", 0.8516, 0.7036, 0.7971], ["Mg", 0.1404, 0.0706, 0.9116], ["Mg", 0.8765, 0.2708, 0.7126], ["O", 0.6741, 0.9266, 0.7322], ["O", 0.9917, 0.0917, 0.9469], ["O", 0.8024, 0.0102, 0.5326], ["Mg", 0.91, 0.9464, 0.9236], ["Hf", 0.7123, 0.3995, 0.7805], ["O", 0.0581, 0.2503, 0.7217], ["Mg", 0.1786, 0.6827, 0.5452], ["Mg", 0.443, 0.9661, 0.5412], ["Hf", 0.1191, 0.3836, 0.9029], ["O", 0.4196, 0.5439, 0.6622], ["O", 0.275, 0.0231, 0.7289], ["O", 0.1333, 0.697, 0.6902], ["O", 0.4201, 0.2505, 0.8286], ["O", 0.1517, 0.1609, 0.0018], ["O", 0.8656, 0.8926, 0.7983], ["O", 0.5023, 0.4747, 0.8788], ["O", 0.2594, 0.4853, 0.8553], ["Hf", 0.7434, 0.9154, 0.846], ["Mg", 0.1742, 0.0292, 0.5942], ["O", 0.9808, 0.4074, 0.6565], ["O", 0.3733, 0.0373, 0.8768], ["Mg", 0.2658, 0.1463, 0.8379], ["O", 0.7251, 0.0332, 0.6251], ["O", 0.2755, 0.9789, 0.5508], ["O", 0.0176, 0.9388, 0.5914], ["O", 0.331, 0.5929, 0.5614], ["Mg", 0.159, 0.8224, 0.924], ["O", 0.6495, 0.6652, 0.7245], ["O", 0.819, 0.2499, 0.7765], ["Hf", 0.6107, 0.1828, 0.6149], ["O", 0.4396, 0.8406, 0.8159], ["O", 0.5611, 0.5016, 0.8011], ["Mg", 0.0802, 0.6812, 0.7482], ["O", 0.134, 0.6429, 0.9888], ["O", 0.2536, 0.4799, 0.9422], ["Mg", 0.5238, 0.1026, 0.8416], ["O", 0.7376, 0.3401, 0.8467], ["O", 0.6275, 0.1365, 0.9847], ["O", 0.5191, 0.5611, 0.4781], ["O", 0.4315, 0.7863, 0.7283], ["O", 0.7694, 0.5722, 0.8919], ["O", 0.3203, 0.2465, 0.6993], ["Mg", 0.3623, 0.5788, 0.9016], ["O", 0.2133, 0.1888, 0.4794], ["O", 0.5694, 0.8063, 0.6439], ["O", 0.8962, 0.7176, 0.736], ["O", 0.4204, 0.982, 0.4778], ["O", 0.8338, 0.4805, 0.5781], ["Mg", 0.9088, 0.6471, 0.5829], ["O", 0.6961, 0.0799, 0.8161], ["Mg", 0.8776, 0.3192, 0.615], ["Hf", 0.4058, 0.4229, 0.823], ["Hf", 0.5138, 0.6834, 0.6837], ["O", 0.1256, 0.6067, 0.4558], ["O", 0.722, 0.3074, 0.6477], ["Hf", 0.6606, 0.4444, 0.604], ["O", 0.7972, 0.5416, 0.8094], ["O", 0.7298, 0.2763, 0.5693], ["O", 0.5947, 0.9406, 0.8836], ["Hf", 0.803, 0.5999, 0.6957], ["Mg", 0.1279, 0.6082, 0.8361], ["O", 0.0287, 0.5362, 0.8867], ["Mg", 0.3961, 0.19, 0.913], ["Mg", 0.3668, 0.4675, 0.6046], ["O", 0.2863, 0.7421, 0.8935], ["O", 0.7594, 0.2786, 0.4857], ["O", 0.9486, 0.4602, 0.4845], ["O", 0.0544, 0.9767, 0.4906], ["Mg", 0.2322, 0.0248, 0.4956], ["O", 0.2315, 0.9676, 0.952], ["O", 0.6353, 0.6662, 0.9799], ["O", 0.0007, 0.0911, 0.8155], ["O", 0.0831, 0.5252, 0.7818], ["Mg", 0.3955, 0.2151, 0.7602], ["Mg", 0.3607, 0.421, 0.6999], ["Hf", 0.0556, 0.9033, 0.8186], ["O", 0.4419, 0.2824, 0.963], ["O", 0.2225, 0.9325, 0.6471], ["Mg", 0.6192, 0.3488, 0.8929], ["Hf", 0.1265, 0.2836, 0.6586], ["Hf", 0.9313, 0.8842, 0.538], ["O", 0.219, 0.9934, 0.8106], ["O", 0.5077, 0.3419, 0.6063], ["Hf", 0.8678, 0.1874, 0.8376], ["O", 0.0057, 0.7215, 0.5347], ["O", 0.9931, 0.7841, 0.9507], ["Hf", 0.3301, 0.0771, 0.6728], ["Hf", 0.0853, 0.8213, 0.6471], ["O", 0.9256, 0.64, 0.6488], ["O", 0.6766, 0.5844, 0.6464], ["O", 0.9946, 0.7291, 0.836], ["O", 0.0425, 0.945, 0.7501], ["Mg", 0.6676, 0.0721, 0.9217], ["Mg", 0.9005, 0.0347, 0.631], ["Mg", 0.6551, 0.798, 0.9288], ["O", 0.3408, 0.4224, 0.7627], ["O", 0.7525, 0.9487, 0.9594], ["O", 0.0377, 0.3269, 0.9585], ["O", 0.8777, 0.8641, 0.4619], ["Mg", 0.1194, 0.1029, 0.7608], ["O", 0.8193, 0.0618, 0.8826], ["O", 0.1203, 0.6821, 0.6062], ["O", 0.3752, 0.3793, 0.4554], ["O", 0.535, 0.7079, 0.8881], ["O", 0.5781, 0.5715, 0.5673], ["O", 0.4886, 0.8356, 0.9591], ["O", 0.0684, 0.9296, 0.8837], ["O", 0.8085, 0.8183, 0.8933], ["Hf", 0.6379, 0.6015, 0.8514], ["O", 0.6172, 0.1133, 0.4574], ["Hf", 0.0963, 0.5495, 0.6516], ["Mg", 0.6291, 0.953, 0.6702], ["Hf", 0.3186, 0.888, 0.7707], ["Mg", 0.8762, 0.458, 0.8601], ["Mg", 0.921, 0.6823, 0.8951], ["Mg", 0.6987, 0.151, 0.5234], ["Mg", 0.684, 0.9395, 0.5707], ["Hf", 0.4608, 0.6605, 0.5281], ["O", 0.8173, 0.0952, 0.7159], ["O", 0.2991, 0.7346, 0.4948], ["O", 0.1815, 0.4497, 0.6994], ["O", 0.5373, 0.814, 0.5509], ["O", 0.585, 0.2798, 0.753], ["O", 0.5679, 0.0814, 0.5616], ["Hf", 0.156, 0.3806, 0.7573], ["O", 0.2323, 0.1612, 0.6288], ["Mg", 0.8297, 0.3956, 0.5225]]}, "definitions": "The barrier for holes is the channel's valence edge less the insulator's, and that for electrons is the insulator's conduction edge less the channel's. By our own rule, the glass's valence edge passes over one filled level for every 20 anions, which in oxides usually puts it 0.2 to 0.7 eV under the highest, and with nitrogen can put it further. Its conduction edge passes over up to as many empty levels that are spread over fewer than ten atoms.", "run_times": ["r²SCAN and HSE06 on the channel's crystal in our DFT code (8 atoms): 40 s on 16 vCPUs (AMD EPYC).", "melt, quench and vibrations of the glass with PET-MAD, 6 runs (113 atoms): 3,678 to 3,972 s each on 4 vCPUs (AMD EPYC).", "r²SCAN relaxation of the glass in our DFT code, 6 runs (113 atoms): 161 to 482 s each on 16 vCPUs (AMD EPYC, Intel Xeon).", "levels of the glass in our DFT code, once with HSE06 and twice with dielectric-dependent PBE0, 6 runs (113 atoms): 420 to 601 s each on 16 vCPUs (AMD EPYC).", "melt and quench of the insulator on the channel with PET-MAD, 10 runs (236 atoms): 1,159 to 1,449 s each on 16 vCPUs (AMD EPYC).", "r²SCAN relaxation of the stack in our DFT code, 10 runs (236 atoms): 202 to 686 s each on 16 vCPUs (AMD EPYC, Intel Xeon)."]}